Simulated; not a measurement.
{"formula": "Ti2ICl5", "space_group": "Amm2", "property": "refractive index and optical absorption", "method": {"name": "r²SCAN+U+rVV10 by independent particles, moved to HSE06's gap, without excitons, local fields, phonons or spin–orbit coupling", "program": "dft", "known_error": "We have no test on magnets, and in our tests on 54 other crystals with direct gaps over 1.2 eV, it missed the refractive index measured below the gap by 3% on average."}, "notes": ["In a magnet one shift for all transitions is crude, and those within an ion's own shell, which colour many such crystals, are missing. Local fields would lower the index and the absorption most for light polarised perpendicular to its chains. If p, d or f levels of I form a band edge, spin–orbit coupling mixes them, which can brighten a weak or forbidden transition, though not one that parity forbids, and can shrink the spread between polarisations.", "HSE06 can hold up moments and open a false gap in a compound that is really a metal, as many with one d electron or a mixed valence are.", "The onsets share the error of HSE06's gap. In our tests on 44 magnetic insulators of 3d metals, HSE06 missed the measured gap, mostly an edge of absorption, by 0.7 eV on average, and was usually too wide.", "Coordinates of k are in the reciprocal axes of the conventional cell.", "The remaining notes are on the crystal's structure and ground state.", "In our tests on five chlorides and bromides, the gap in r²SCAN with a U was up to 1.5 eV too narrow.", "r²SCAN+U+rVV10 can choose the wrong magnetic order, or give one to a crystal that really has none.", "A U can give moments to a compound with one d electron that really has none, as it does the metal SrVO₃, and VO₂, whose ions really pair."], "values": {"refractive_index_at_long_wavelengths": 2.01, "electronic_permittivity": 4.05, "refractive_index_at_589_nm": 2.12, "refractive_index_at_589_nm_by_polarisation": {"along a": 2.26, "along b": 1.96, "along c": 2.12}, "birefringence_at_long_wavelengths": 0.233, "birefringence_at_589_nm": 0.304, "abbe_number": null, "onset_of_direct_absorption_at_1_per_μm_eV": 2.54, "onset_above_band_gap_eV": 0.14, "onset_of_direct_absorption_at_10_per_μm_eV": 3.33, "direct_absorption_at_589_nm_per_μm": 0, "efficiency_of_an_ideal_solar_cell_0.5_μm_thick_by_direct_absorption_percent": 8.7}, "structure": {"cell": {"a": 5.992, "b": 10.866, "c": 6.699}, "sites": [["Ti", "4c", 0.2529, 0, 0], ["I", "2a", 0, 0, 0.3481], ["Cl", "2b", 0.5, 0, 0.7091], ["Cl", "4d", 0, 0.1523, 0.8601], ["Cl", "4e", 0.5, 0.1564, 0.1342]], "relaxed_in": "r²SCAN+U+rVV10 (U = 1.4 eV on Ti)", "starting_structure": "a calculated one from the Open Quantum Materials Database"}, "ground_state": {"method": "r²SCAN+U+rVV10", "program": "dft", "energy_above_hull_meV_per_atom": 39, "magnetic_order": "antiferromagnetic"}, "notes_on_the_results": {"notes": ["Every transition is moved up by 0.88 eV, which makes the least direct gap 2.40 eV, as in HSE06. That is also its band gap.", "The transition across r²SCAN+U+rVV10's least direct gap, at the zone-boundary point k = (0.5, 0.5, 0.5), is weak: its Kane energy 2|p|²/m is 0.01 eV, as a mean over polarisations (0.03 along a, 0.00 along b and 0.01 along c). The first transition at that point whose mean Kane energy is 1 eV or more lies 2.85 eV higher.", "Some polarisation reaches 1 per μm at 2.43 eV, and at 3.22 eV all of them do, a spread of 0.79 eV. By axis, it is first reached at 2.43 eV along a, 3.22 eV along b and 3.07 eV along c. In between, the strongest absorption falls back to 0.79 per μm, at 3.02 eV.", "Up to 9 eV, the mean ε₂, smoothed by 0.1 eV, has 6 peaks, of which the lowest in energy and the most prominent are 1.5 at 3.4 eV, 3.7 at 4.1 eV, 4.2 at 5.3 eV and 3.6 at 6.0 eV.", "The mean index rises by 0.0966 from 656 to 486 nm, for an Abbe number of 11.6, which doesn't count, since the crystal absorbs at or near those wavelengths.", "Sunlight (AM1.5G) offers 7.5 mA/cm² above the band gap of 2.40 eV, of which a film 500 nm thick on a mirror, with no reflection at its front, absorbs 4.5. With only the radiative loss of a perfect absorber with that gap, a film's efficiency would be 8.7%."]}, "run_times": {"this_property": ["HSE06 single point with band energies (8 atoms, 36 k-points, bands at 4 k-points, spin-polarised): 47 s on 16 vCPUs (Intel Xeon).", "r²SCAN+U+rVV10 single point with independent-particle optics (8 atoms, 180 k-points, 45-point k-mesh for the optics, 88 bands, k·p interpolation between the k-points, spin-polarised): 52 s on 16 vCPUs (Intel Xeon).", "r²SCAN+U+rVV10 single point with independent-particle optics (8 atoms, 180 k-points, 1 k-point for the optics, 26 empty bands, spin-polarised): 61 s on 16 vCPUs (Intel Xeon).", "Together these used 43 vCPU-minutes."]}}